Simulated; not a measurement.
{"formula": "Rb2TeI6", "space_group": "Fm-3m", "property": "phonon spectrum", "method": {"name": "harmonic phonons by finite displacements in r²SCAN+rVV10", "program": "Our DFT code for the forces and phonopy 4.13 for the interpolation, with our own scripts for the force constants and sums", "known_error": "In our tests of r²SCAN, 11 of 136 crystals with a measured structure had an imaginary mode, and in 7 crystals whose lowest mode was at 20i to 73i cm⁻¹, VASP's lay within 9 cm⁻¹ of it."}, "notes": ["The force constants are from frozen waves at 6 distinct wavevectors, on a superlattice that is at least 23 Å across.", "The LO–TO splitting is from Born charges and ε∞ found by perturbation theory in our DFT code with r²SCAN.", "The optical frequencies at Γ are without the shift of the longitudinal modes.", "The zone's boundary is listed only where a wave doubles the cell.", "The dispersion's lines are in the reciprocal axes of the conventional cell, and run from Γ up to the wave that doubles the primitive cell. A point with * is interpolated, which is least sure for the lowest branches, and can make a real mode imaginary. At ζ = 0 the longitudinal modes have their shift for that direction.", "A negative frequency is an imaginary one.", "The values leave out spin–orbit coupling.", "The remaining notes are on the crystal's structure and ground state.", "The gap of a halide in r²SCAN+rVV10 is typically 25 to 35% too narrow, by our tests.", "With spin–orbit coupling a gap in r²SCAN+rVV10 is usually too narrow, so it needn't be nearer the real one than the gap without."], "caution": "Some of these results are doubtful; see the notes after them.", "structure": {"cell": {"a": 11.579}, "sites": [["Rb", "8c", 0.25, 0.25, 0.25], ["Te", "4a", 0, 0, 0], ["I", "24e", 0.2535, 0, 0]], "relaxed_in": "r²SCAN+rVV10", "starting_structure": "a calculated one from the Materials Cloud three-dimensional crystals database, as copied in the data set Massive Atomic Diversity"}, "values": {"has_imaginary_modes": true, "most_imaginary_frequency_cm-1": -23, "most_imaginary_at": "Γ", "highest_frequency_cm-1": 185, "optical_frequencies_at_gamma_cm-1": [-23, -23, -23, 34, 34, 34, 35, 35, 35, 42, 42, 42, 65, 65, 65, 69, 69, 69, 113, 113, 132, 164, 164, 164], "highest_longitudinal_frequency_at_gamma_cm-1": 183, "frequencies_at_zone_boundary_cm-1": {"X": [-22, 27, 27, 30, 30, 33, 35, 35, 38, 38, 42, 42, 45, 45, 53, 53, 53, 65, 66, 67, 67, 114, 121, 127, 153, 158, 158], "L": [14, 14, 17, 18, 18, 33, 34, 34, 35, 36, 36, 45, 45, 49, 49, 59, 59, 60, 62, 62, 75, 118, 118, 126, 145, 145, 185]}, "dispersion_cm-1": {"(ζ, 0, 0)": {"ζ = 0": [-23, -23, -23, 0, 0, 0, 34, 34, 34, 35, 35, 42, 42, 42, 46, 65, 65, 65, 69, 69, 69, 113, 113, 132, 164, 164, 183], "ζ = 1/2": [-22, 13, 13, 19, 19, 29, 34, 34, 34, 35, 35, 42, 43, 43, 49, 61, 61, 65, 66, 68, 68, 113, 118, 128, 161, 161, 171], "ζ = 1": [-22, 27, 27, 30, 30, 33, 35, 35, 38, 38, 42, 42, 45, 45, 53, 53, 53, 65, 66, 67, 67, 114, 121, 127, 153, 158, 158]}, "(ζ, ζ, 0)": {"ζ = 0": [-23, -23, -23, 0, 0, 0, 34, 34, 34, 35, 35, 42, 42, 42, 46, 65, 65, 65, 69, 69, 69, 113, 113, 132, 164, 164, 183], "ζ = 1/2": [12, 14, 16, 18, 26, 33, 35, 35, 35, 36, 36, 40, 44, 45, 50, 59, 60, 61, 61, 67, 70, 117, 118, 126, 145, 158, 177], "ζ = 1": [-22, 27, 27, 30, 30, 33, 35, 35, 38, 38, 42, 42, 45, 45, 53, 53, 53, 65, 66, 67, 67, 114, 121, 127, 153, 158, 158]}, "(ζ, ζ, ζ)": {"ζ = 0": [-23, -23, -23, 0, 0, 0, 34, 34, 34, 35, 35, 42, 42, 42, 46, 65, 65, 65, 69, 69, 69, 113, 113, 132, 164, 164, 183], "ζ = 1/4*": [-14, -14, -14, 12, 12, 28, 34, 34, 35, 37, 37, 39, 45, 45, 46, 63, 63, 63, 65, 65, 72, 115, 115, 130, 155, 155, 185], "ζ = 1/2": [14, 14, 17, 18, 18, 33, 34, 34, 35, 36, 36, 45, 45, 49, 49, 59, 59, 60, 62, 62, 75, 118, 118, 126, 145, 145, 185]}}, "density_of_states": {"bin_width_cm-1": 10, "percent_of_modes": [1, 5, 8, 24, 13, 6, 15, 2, 0, 0, 0, 7, 4, 0, 2, 5, 1, 2, 1], "percent_imaginary": 3.5}, "mean_frequency_cm-1": null, "zero_point_energy_meV_per_atom": null, "vibrational_entropy_J_per_K_mol_atoms": null, "isochoric_heat_capacity_J_per_K_mol_atoms": null}, "ground_state": {"method": "r²SCAN+rVV10", "program": "our DFT code", "energy_above_hull_meV_per_atom": 11, "magnetic_order": "none"}, "notes_on_the_results": {"notes": ["There are imaginary modes at 3 of the 6 wavevectors that were calculated. The lowest calculated mode is 23i cm⁻¹ at Γ. It has 100% of its kinetic energy on I. I moves furthest. So the crystal would probably distort at 0 K, unless zero-point motion prevents it. Heat can make such a structure stable, which harmonic phonons can't show.", "The sums over the modes don't count as values, since they need every mode to be real. With every imaginary mode, which is 3.5% of all, taken as a real one of the same size, the sums over the zone give a mean frequency of 63 cm⁻¹, a zero-point energy of 11.8 meV per atom, and at 298 K an entropy of 60.8 and a heat capacity of 24.7 J/(K·mol of atoms). The lowest gap in the spectrum runs from 75 to 113 cm⁻¹.", "The remaining notes are on the crystal's structure and ground state.", "The crystal lies 11 meV per atom above another structure of this formula, one built by analogy with a form of K₂TeI₆, in space group P2_1/c.", "Another structure of this formula, one from the Materials Project in space group P4/mnc, lies 9 meV per atom below the crystal."]}, "run_times": {"this_property": ["Our DFT code, r²SCAN+rVV10 single point (9 atoms, 4×4×4 k-mesh): 9 s on 4 vCPUs (AMD EPYC).", "Our DFT code, r²SCAN+rVV10 single point, 22 runs: from 9 s (9 atoms, 4×4×4 k-mesh) to 44 s (36 atoms, 16 k-points) on 16 vCPUs (AMD EPYC), summing to 9.5 min.", "Our DFT code, r²SCAN DFPT permittivity and Born charges with their ground state (9 atoms, 4×4×4 k-mesh, further k-points of its own for the field's response): 15 s on 16 vCPUs (AMD EPYC).", "phonopy, phonon spectrum and thermal properties from given force constants (9 atoms): 2 s on 4 vCPUs (AMD EPYC).", "phonopy, phonon density of states from given force constants (9 atoms): 2 s on 4 vCPUs (AMD EPYC).", "phonopy, phonon dispersion from given force constants (9 atoms): 2 s on 4 vCPUs (AMD EPYC).", "Together these used 2.6 vCPU-hours."]}}